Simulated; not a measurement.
{"formula": "Ag3SeS", "space_group": "C2/m", "property": "optical response and colour of a metal", "method": {"name": "r²SCAN", "program": "dft", "known_error": "In our tests on 21 metals, its reflectance near 633 nm missed the measured one by 4 percentage points in the median, but by 19 to 28 in copper, TiN and AuAl₂, and in an earlier test by 38 in VN."}, "notes": ["The spectrum is that of independent particles, without local fields or spin–orbit coupling. The free electrons' damping isn't calculated, but taken as 0.1 eV. The transitions between bands are smeared by 0.1 eV, and their lifetimes, which would smooth peaks and dips, are left out.", "A reflectance is a flat surface's at normal incidence, and the colour is that of its mirror reflection in daylight. They and ε are means over polarisations. The film is free-standing and has that mean ε, and the sunlight is AM1.5G. The sphere is far smaller than the wavelength, and a value for a range is a mean over photon energy. The dip is the lowest clear local minimum from 390 to 750 nm, and its place is only rough.", "r²SCAN puts the filled d bands of Ag too high, so any transitions from them begin too low, in a true metal by some tenths of an eV.", "The lowest plasmon is taken as the first energy at which ε₁ rises through zero with an ε₂ under 2, or under 5 if that zero is sharp. The strongest peak of energy loss can lie far higher. Over 8 eV ε₁ often grazes zero, so the plasmon can be many eV wide, and another zero could have counted. Its energy hasn't been tested against measurement."], "values": {"unscreened_plasma_energy_of_free_electrons_eV": 2.62, "least_unscreened_plasma_energy_over_polarisations_eV": 1.07, "polarisation_of_plasmon_and_onset": "in the direction in which the crystal conducts best", "lowest_plasmon_eV": 11.56, "interband_onset_eV": null, "reflectance_percent": {"450 nm": 23, "550 nm": 22, "633 nm": 31, "650 nm": 31}, "permittivity_at_633_nm": {"ε1": 4.0, "ε2": 2.0}, "dip_in_reflectance": {"wavelength_nm": 520, "reflectance_percent": 20}, "interband_ε2": {"0.5 eV": 9.8, "0.75 eV": 7.4, "1 eV": 6.7, "1.25 eV": 5.6, "1.5 eV": 4.6, "2 eV": 1.8, "3 eV": 3.6, "5 eV": 7.2}, "colour_CIELAB": {"L*": 56, "a*": 11, "b*": 2, "C*": 11}, "sunlight_absorbed_by_an_opaque_piece_percent": 69, "daylight_through_a_10_nm_film_percent": 79, "width_of_hyperbolic_range_eV": 0.0, "absorption_of_a_small_sphere_in_water_um2_per_um3": {"400 to 700 nm": 10, "700 to 1350 nm": 8.9}, "mean_interband_ε2_from_800_to_2500_nm": 6.7}, "structure": {"cell": {"a": 16.291, "b": 3.611, "c": 7.412, "beta": 93.54}, "sites": [["Ag", "4i", 0.0407, 0, 0.2433], ["Ag", "4i", 0.1413, 0, 0.583], ["Ag", "4i", 0.3532, 0, 0.9553], ["Se", "4i", 0.204, 0, 0.2702], ["S", "4i", 0.4321, 0, 0.2432]], "relaxed_in": "r²SCAN", "starting_structure": "a calculated one from the Alexandria database"}, "ground_state": {"method": "r²SCAN", "program": "dft", "energy_above_hull_meV_per_atom": 90, "magnetic_order": "none"}, "notes_on_the_results": {"notes": ["The free electrons' plasma energy is 2.62 eV (4.0 along b, 1.7 perpendicular to the ab plane and 1.1 along a). The plasmon is given for light polarised in the direction in which the crystal conducts best. That polarisation's ε₁ first rises through zero at 2.23 eV, but with an ε₂ of 2.1 that is too damped to count as a plasmon. With such a loss a zero counts only if its width is under a fifth of its energy, and this one's width is 0.50 eV. The lowest zero that is sharp, or has little loss, is the plasmon at 11.56 eV.", "Up to 8 eV, the mean ε₂ of the transitions between bands has a local peak of 9.9 at 3.8 eV. For light polarised in the direction in which the crystal conducts best, the ε₂ of the transitions between bands is already over 1 at 0.3 eV, the lowest energy that is looked at, so no onset is given. A clear window, in which it stays under 1 just above the plasmon, is looked for only where the plasmon lies under 5 eV.", "At 633 nm, by axis, ε is −2.8 + 3.5i along b, 6.3 + 2.0i at 25° from c and 8.5 + 0.48i at 21° from a. Depending on the polarisation, the reflectance runs from 20 to 49%, a contrast of 29 points.", "Between 0.5 and 5 eV, a small sphere of it in water absorbs with its most prominent peak at 2.00 eV, where its cross-section for each volume is 21 μm² per μm³ and ε is −2.3 + 3.1i for the polarisation that absorbs most. By 5 eV that cross-section has risen further, to 41. The sphere's plasmon needs ε₁ near −3.5 and a small ε₂.", "From 5.46 eV to 8 eV, the highest that is looked at, ε₁ is negative for one polarisation and positive for another, and that is the widest of several such stretches. But to count as hyperbolic it has to be larger in size than ε₂ in both, and no such range is 0.05 eV wide. Within that stretch it comes nearest at 5.76 eV, where ε is −1.0 + 6.5i along a and 2.2 + 6.1i along b."]}, "run_times": {"this_property": ["r²SCAN single point with independent-particle optics (10 atoms, 288 k-points, 144-point k-mesh for the optics, 142 bands, k·p interpolation between the k-points): 71 s on 16 vCPUs (Intel Xeon)."]}}